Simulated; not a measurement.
{"subject": "A step of wet etching: the Ge–Si bond of Ge(SiH₃)(OH)F–SiH₃, attacked in water by HF₂⁻, with 3 further water molecules", "context": "The cluster is a free molecule that stands for one site of SiGe, with no lattice to hold it. The etchant is met in buffered and dilute HF. Clusters and etchants are crossed systematically, so this needn't be a workable etch, and one step's rate isn't a film's etch rate.", "cluster_smiles": "[OH][Ge:1]([F])([SiH3])[SiH3:2]", "etchant_smiles": "[F-:3].F", "numbered_atoms": "1 is the centre, 2 leaves it, and 3 or an atom like it attacks. Protons on N, O, S and halogens are free to move, so the names are of the starting forms.", "total_charge": -1, "method": {"search": "A learned potential (OrbMol-v2), with a correction for the solvent that we fitted to DFT, searched at random for the complexes, intermediates and saddles, with protons passing directly or by way of the other molecules. It kept only paths on which the named etchant breaks the named bond, though a water may bind the centre too, and which leave the cluster's other bonds whole. So an attack by another of the molecules, on another bond or on a capping group may be faster. Most of that search ran on a quicker network that we taught to copy the potential, which then refined the lowest. All structures are closed shells, so no path by way of radicals, or of the solid's own electrons and holes, was searched.", "structures_and_vibrations": "B3LYP-D4 in PySCF, in a C-PCM continuum of water with SMD's radii (but at least 2 Å for metals), then converged the lowest candidates, followed each saddle downhill to both its ends by relaxations in short steps, and gave the vibrations, by differences of its forces. Its basis is def2-SVP on H to F, and def2-TZVP on heavier atoms without the main groups' f functions, with diffuse functions on N, chalcogens and halogens. Every structure, vibration and energy here is from DFT or beyond. ", "energies": "Final energies are single points by PySCF, in the def2-TZVPD basis with density fitting, in SMD's continuum of water at 25 °C, with SMD18's radii for Br and I and at least 2 Å for each metal. Elements past Kr have def2's scalar-relativistic core potentials, and there is no other relativity, no spin–orbit coupling and no counterpoise correction. The second continuum is C-PCM, with 1.2 times the van der Waals radii (1.32 Å for H, and at least 2.4 Å for metals) and no surface tensions. The values in a vacuum are on the same structures. There most ions with two or more negative charges don't bind their last electrons, which only the basis holds in. CCSD(T) is a composite estimate of its basis limit in a vacuum, with ωB97M-V's solvation energy added: Hartree–Fock in quadruple zeta, MP2's correlation extrapolated from triple and quadruple zeta (both by PySCF), and Psi4's DLPNO-CCSD(T) less its local MP2 in triple zeta, with its normal cut-offs, but for a tight one on pairs and looser ones on triples. The bases are jun-cc-pV(n+d)Z for H, B to F and Al to Cl, cc-pwCVnZ for the d block, and aug-cc-pwCVnZ less its highest diffuse shell for the heavier p block, with core potentials from Cu on. The d block's outer cores and the heavier p block's d shells are correlated, and other cores are frozen. On 14 small reactions of ours, the local approximation was 0.014 eV (0.6% of their mean size) from canonical CCSD(T) on average, and at most 0.04 eV (3%), and bound every complex a little too weakly.", "charges_and_bond_orders": "Charges, Wiberg's bond orders (both in intrinsic atomic orbitals) and frontier levels are ωB97M-V's in SMD. Atoms are numbered by their lines in that point's own structure, and angles are in degrees.", "free_energies": "A free energy adds to each method's energy the zero-point and thermal terms of a rigid rotor and harmonic oscillator, with Grimme's free-rotor entropy for soft modes, at 1 mol/L. Each state is the lowest arrangement that was found for it, with no symmetry number or entropy of conformers, so values are for one bond. Changes of conformer and of hydrogen bonds, the moves of protons away from an intermediate's centre or within the reactants' and products' complexes, and a metal's uptake of water are all taken to be fast.", "barriers_and_rates": "The barrier is the largest rise in free energy along the path, from the separate reactants, their complex, or any intermediate that is reached before that rise's top. B3LYP-D4, with estimated thermal terms, judges which minima off the path are so reached. But where such a minimum seemed deep enough to raise the barrier, and its way in lay within about 30 kJ/mol of that top, ωB97M-V at 25 °C settles it for all methods. Every method's barrier is along the path that is lowest by ωB97M-V, which needn't be its own lowest. Rates are Eyring's, with no tunnelling or recrossing. The continuum is that of pure water at 25 °C at every temperature, which is a rough stand-in for a hot or concentrated bath, and its own entropy is counted in the energy. Bringing molecules together costs a gas's entropy here, so a barrier from the separate reactants probably grows too fast with temperature, by roughly 15 kJ/mol in 100 K, and these rates give no reliable activation energy."}, "known_errors": "These calculations missed their check against measurements, in every method. On 31 measured rates of molecules in water, ωB97M-V's barriers are 13 kJ/mol (17%) off on average, which is over a hundredfold in rate. It orders 49 of 53 clearly different pairs of molecules' rates rightly, but its differences are about as far off as the measured ones are large. Against 19 etch rates of Si, Ge and their compounds, each taken as one site's barrier, it's 27 kJ/mol (30%) off, and orders only 16 of 21 clear pairs rightly, so it doesn't predict selectivities. Its 22 activation energies are 30 kJ/mol (51%) too low on average. No molecule tested an oxidation, fluoride's attack on Si, or any bond of Si or Ge but Si–O, and nothing tested HfO₂, ZrO₂, a low-k film or any III–V compound but AlN. For bonds of Ge, ωB97M-V rightly makes SiGe slower than Si in TMAH, but with a barrier 40 kJ/mol (46%) too high. That of Ge in H₂O₂ is 57 (83%) too high, which wrongly makes it slower than Si there, though it really etches far faster. In our own tests, three new searches in place of the one, with an earlier and less thorough way of following them up, moved 102 barriers by 4 kJ/mol (6%) on average, 13 of them by over 10, and by at most 26. Converging and vibrating the structures again in a triple-zeta basis on every atom moved 21 smaller cases' barriers by 1.2 kJ/mol (1.4%) on average, and by at most 4. The forces leave out the grid's response. Adding it, on a finer grid, moved 34 structures' free energies by 0.3 kJ/mol on average (0.4% of a typical barrier), and by at most 3.", "separate_reactants": {"about": "The zero of every level is the cluster alone at 1 mol/L, and the etchant together with its waters at 1 mol/L, each in the continuum. The etchant's waters are arranged as in a further search, for forms with fewer hydrogen bonds, whose softer vibrations lower the free energy. ", "cluster": {"centre": "Ge2", "centre's_charge": 0.91, "centre's_neighbours": [{"atoms": "Ge2–Si5", "group": "SiH₃, which leaves", "length_ang": 2.404, "bond_order": 0.94, "charge": 0.44}, {"atoms": "Ge2–O1", "group": "OH", "length_ang": 1.812, "bond_order": 0.79, "charge": -0.87, "hydrogen_bonds_accepted": 0, "angle_from_the_leaving_atom": 105}, {"atoms": "Ge2–F3", "group": "F", "length_ang": 1.821, "bond_order": 0.57, "charge": -0.61, "hydrogen_bonds_accepted": 0, "angle_from_the_leaving_atom": 104}, {"atoms": "Ge2–Si4", "group": "SiH₃", "length_ang": 2.411, "bond_order": 0.93, "charge": 0.43, "angle_from_the_leaving_atom": 127}], "highest_filled_eV": -9.652, "lowest_empty_eV": 0.8}, "etchant_with_its_waters": {"molecules": "HF₂⁻ + 3 H₂O", "highest_filled_eV": -11.33, "imaginary_modes_counted_as_real_per_cm": ["52i"]}}, "mechanism": "associative: the centre takes a new group, and the bond breaks afterwards", "lowest_path_found": [{"point": "the reactants' complex", "molecules": "GeSi₂H₇OF + HF₂⁻ + 3 H₂O", "free_energy_at_25_C_kJ_per_mol": {"ωB97M-V": 27.7, "PBE0-D3(BJ)": 27.6, "r²SCAN-D4": 21.9, "LC-ωPBE-D3(BJ)": 31.7, "ωB97M-V in C-PCM": 16.8}, "energy_without_thermal_terms_by_ωB97M-V_kJ_per_mol": -46.4, "centre": "Ge2", "centre's_charge": 0.89, "centre's_neighbours": [{"atoms": "Ge2–Si5", "group": "SiH₃, which leaves", "length_ang": 2.4, "bond_order": 0.94, "charge": 0.43}, {"atoms": "Ge2–O1", "group": "OH", "length_ang": 1.811, "bond_order": 0.78, "charge": -0.85, "hydrogen_bonds_accepted": 1, "angle_from_the_leaving_atom": 112}, {"atoms": "Ge2–F3", "group": "F", "length_ang": 1.841, "bond_order": 0.54, "charge": -0.63, "hydrogen_bonds_accepted": 0, "angle_from_the_leaving_atom": 103}, {"atoms": "Ge2–Si4", "group": "SiH₃", "length_ang": 2.395, "bond_order": 0.95, "charge": 0.45, "angle_from_the_leaving_atom": 127}]}, {"point": "held point 1", "what": "No lower saddle was found for this part, in which Ge2–F6 forms, H18 moves from O9 to F7 and H21 moves from F6 to O9. In its place this is the structure relaxed with Ge2–F6 held apart, from which DFT falls to the bonded side when it's let go.", "force_left_on_that_bond_eV_per_ang": 0.1, "free_energy_at_25_C_kJ_per_mol": {"ωB97M-V": 48.3, "PBE0-D3(BJ)": 42.2, "r²SCAN-D4": 36.4, "LC-ωPBE-D3(BJ)": 48.0, "ωB97M-V in C-PCM": 40.2}, "energy_without_thermal_terms_by_ωB97M-V_kJ_per_mol": -30.3, "centre": "Ge2", "centre's_charge": 0.9, "centre's_neighbours": [{"atoms": "Ge2–Si5", "group": "SiH₃, which leaves", "length_ang": 2.408, "bond_order": 0.94, "charge": 0.42}, {"atoms": "Ge2–O1", "group": "OH", "length_ang": 1.806, "bond_order": 0.8, "charge": -0.85, "hydrogen_bonds_accepted": 1, "angle_from_the_leaving_atom": 113}, {"atoms": "Ge2–F3", "group": "F", "length_ang": 1.825, "bond_order": 0.56, "charge": -0.61, "hydrogen_bonds_accepted": 0, "angle_from_the_leaving_atom": 103}, {"atoms": "Ge2–Si4", "group": "SiH₃", "length_ang": 2.405, "bond_order": 0.94, "charge": 0.43, "angle_from_the_leaving_atom": 125}, {"atoms": "Ge2–F6", "group": "FH", "length_ang": 3.367, "bond_order": 0, "charge": -0.61, "hydrogen_bonds_accepted": 0, "angle_from_the_leaving_atom": 67}]}, {"point": "intermediate 1", "what": "an adduct", "molecules": "GeSi₂H₇OF₂⁻ + HF + 3 H₂O", "free_energy_at_25_C_kJ_per_mol": {"ωB97M-V": 22.4, "PBE0-D3(BJ)": 24.1, "r²SCAN-D4": 12.6, "LC-ωPBE-D3(BJ)": 28.5, "ωB97M-V in C-PCM": 19.2}, "energy_without_thermal_terms_by_ωB97M-V_kJ_per_mol": -56.4, "centre": "Ge2", "centre's_charge": 0.92, "centre's_neighbours": [{"atoms": "Ge2–Si5", "group": "SiH₃, which leaves", "length_ang": 2.398, "bond_order": 0.93, "charge": 0.4}, {"atoms": "Ge2–O1", "group": "OH", "length_ang": 1.848, "bond_order": 0.69, "charge": -0.83, "hydrogen_bonds_accepted": 1, "angle_from_the_leaving_atom": 118}, {"atoms": "Ge2–F3", "group": "F", "length_ang": 1.958, "bond_order": 0.4, "charge": -0.65, "hydrogen_bonds_accepted": 1, "angle_from_the_leaving_atom": 94}, {"atoms": "Ge2–Si4", "group": "SiH₃", "length_ang": 2.395, "bond_order": 0.94, "charge": 0.42, "angle_from_the_leaving_atom": 128}, {"atoms": "Ge2–F6", "group": "F", "length_ang": 2.01, "bond_order": 0.36, "charge": -0.67, "hydrogen_bonds_accepted": 1, "angle_from_the_leaving_atom": 88}]}, {"point": "saddle 1", "what": "Between the two ends of its descents, Ge2–Si5 breaks.", "unstable_mode_per_cm": "86i", "that_mode_mostly_changes": ["Ge2–Si5"], "free_energy_at_25_C_kJ_per_mol": {"ωB97M-V": 143.9, "PBE0-D3(BJ)": 145.8, "r²SCAN-D4": 136.1, "LC-ωPBE-D3(BJ)": 163.1, "ωB97M-V in C-PCM": 133.7}, "energy_without_thermal_terms_by_ωB97M-V_kJ_per_mol": 74.9, "centre": "Ge2", "centre's_charge": 1.37, "centre's_neighbours": [{"atoms": "Ge2–Si5", "group": "SiH₃, which leaves", "length_ang": 3.502, "bond_order": 0.12, "charge": -0.28}, {"atoms": "Ge2–O1", "group": "OH", "length_ang": 1.79, "bond_order": 0.76, "charge": -0.83, "hydrogen_bonds_accepted": 1, "angle_from_the_leaving_atom": 71}, {"atoms": "Ge2–F3", "group": "F", "length_ang": 1.796, "bond_order": 0.59, "charge": -0.6, "hydrogen_bonds_accepted": 0, "angle_from_the_leaving_atom": 88}, {"atoms": "Ge2–Si4", "group": "SiH₃", "length_ang": 2.391, "bond_order": 0.9, "charge": 0.47, "angle_from_the_leaving_atom": 78}, {"atoms": "Ge2–F7", "group": "F", "length_ang": 1.791, "bond_order": 0.6, "charge": -0.59, "hydrogen_bonds_accepted": 0, "angle_from_the_leaving_atom": 168}]}, {"point": "intermediate 2", "what": "an intermediate with the bond broken and a new group on the centre", "molecules": "GeSiH₄OF₂ + SiH₃⁻ + HF + 3 H₂O", "free_energy_at_25_C_kJ_per_mol": {"ωB97M-V": 136.9, "PBE0-D3(BJ)": 136.9, "r²SCAN-D4": 125.5, "LC-ωPBE-D3(BJ)": 154.6, "ωB97M-V in C-PCM": 127.8}, "energy_without_thermal_terms_by_ωB97M-V_kJ_per_mol": 72.6, "centre": "Ge2", "centre's_charge": 1.41, "centre's_neighbours": [{"atoms": "Ge2–Si5", "group": "SiH₃, which leaves", "length_ang": 4.106, "bond_order": 0, "charge": -0.27}, {"atoms": "Ge2–O1", "group": "OH", "length_ang": 1.778, "bond_order": 0.79, "charge": -0.84, "hydrogen_bonds_accepted": 1, "angle_from_the_leaving_atom": 51}, {"atoms": "Ge2–F3", "group": "F", "length_ang": 1.796, "bond_order": 0.59, "charge": -0.6, "hydrogen_bonds_accepted": 0, "angle_from_the_leaving_atom": 106}, {"atoms": "Ge2–Si4", "group": "SiH₃", "length_ang": 2.394, "bond_order": 0.9, "charge": 0.47, "angle_from_the_leaving_atom": 76}, {"atoms": "Ge2–F7", "group": "F", "length_ang": 1.776, "bond_order": 0.62, "charge": -0.58, "hydrogen_bonds_accepted": 0, "angle_from_the_leaving_atom": 149}]}, {"point": "saddle 2", "what": "Between the two ends of its descents, H18 moves from F7 to O9 and H22 moves from O9 to Si5.", "unstable_mode_per_cm": "1019i", "that_mode_mostly_changes": ["O9–H22", "Si5–H22"], "free_energy_at_25_C_kJ_per_mol": {"ωB97M-V": 153.2, "PBE0-D3(BJ)": 148.7, "r²SCAN-D4": 135.5, "LC-ωPBE-D3(BJ)": 167.4, "ωB97M-V in C-PCM": 148.4}, "energy_without_thermal_terms_by_ωB97M-V_kJ_per_mol": 98.0, "centre": "Ge2", "centre's_charge": 1.42, "centre's_neighbours": [{"atoms": "Ge2–Si5", "group": "SiH₃, which leaves", "length_ang": 4.182, "bond_order": 0, "charge": -0.1}, {"atoms": "Ge2–O1", "group": "OH", "length_ang": 1.768, "bond_order": 0.82, "charge": -0.85, "hydrogen_bonds_accepted": 1, "angle_from_the_leaving_atom": 91}, {"atoms": "Ge2–F3", "group": "F", "length_ang": 1.793, "bond_order": 0.59, "charge": -0.57, "hydrogen_bonds_accepted": 1, "angle_from_the_leaving_atom": 72}, {"atoms": "Ge2–Si4", "group": "SiH₃", "length_ang": 2.402, "bond_order": 0.9, "charge": 0.46, "angle_from_the_leaving_atom": 65}, {"atoms": "Ge2–F6", "group": "F", "length_ang": 1.776, "bond_order": 0.63, "charge": -0.58, "hydrogen_bonds_accepted": 0, "angle_from_the_leaving_atom": 168}], "other_changing_bonds": [{"atoms": "Si5–H22", "length_ang": 1.927, "bond_order": 0.47}, {"atoms": "F7–H18", "length_ang": 1.068, "bond_order": 0.48}, {"atoms": "O9–H18", "length_ang": 1.307, "bond_order": 0.34}, {"atoms": "O9–H22", "length_ang": 1.17, "bond_order": 0.46}]}, {"point": "the products' complex", "molecules": "GeSiH₄OF₃⁻ + SiH₄ + 3 H₂O", "free_energy_at_25_C_kJ_per_mol": {"ωB97M-V": -25.9, "PBE0-D3(BJ)": 0.1, "r²SCAN-D4": -25.0, "LC-ωPBE-D3(BJ)": -8.3, "ωB97M-V in C-PCM": -28.7}, "energy_without_thermal_terms_by_ωB97M-V_kJ_per_mol": -97.5, "centre": "Ge2", "centre's_charge": 1.42, "centre's_neighbours": [{"atoms": "Ge2–Si5", "group": "SiH₄, which leaves", "length_ang": 4.143, "bond_order": 0, "charge": 0.58}, {"atoms": "Ge2–O1", "group": "OH", "length_ang": 1.787, "bond_order": 0.78, "charge": -0.88, "hydrogen_bonds_accepted": 0}, {"atoms": "Ge2–F3", "group": "F", "length_ang": 1.8, "bond_order": 0.58, "charge": -0.6, "hydrogen_bonds_accepted": 0}, {"atoms": "Ge2–Si4", "group": "SiH₃", "length_ang": 2.388, "bond_order": 0.91, "charge": 0.4}, {"atoms": "Ge2–F6", "group": "F", "length_ang": 1.866, "bond_order": 0.48, "charge": -0.66, "hydrogen_bonds_accepted": 0}, {"atoms": "Ge2–F7", "group": "F", "length_ang": 2.001, "bond_order": 0.35, "charge": -0.62, "hydrogen_bonds_accepted": 2}]}], "barrier": {"at_25_C_kJ_per_mol": {"ωB97M-V": 153.2, "PBE0-D3(BJ)": 148.7, "r²SCAN-D4": 136.1, "LC-ωPBE-D3(BJ)": 167.4, "ωB97M-V in C-PCM": 148.4}, "range_over_the_methods_kJ_per_mol": 31.3, "that_range_as_percent_of_ωB97M-V's_barrier": 20, "by_ωB97M-V_it_runs": "from the separate reactants to saddle 2", "its_parts_by_ωB97M-V_kJ_per_mol": {"energy_in_a_vacuum": 38.1, "the_continuum": 59.9, "zero_point_energy": -6.9, "thermal_enthalpy": -5.1, "minus_T_times_entropy": 67.2}, "the_same_rise_by_the_structures'_B3LYP-D4_kJ_per_mol": 165.8}, "rates": [{"celsius": 25, "barrier_by_ωB97M-V_kJ_per_mol": 153.2, "log10_of_the_rate_per_second_with_1_mol_per_L_of_etchant": {"ωB97M-V": -14.0, "PBE0-D3(BJ)": -13.3, "r²SCAN-D4": -11.1, "LC-ωPBE-D3(BJ)": -16.5, "ωB97M-V in C-PCM": -13.2}, "log10_of_the_dilute_rate_constant_from_the_separate_reactants_by_ωB97M-V_L_per_mol_s": -14.0}, {"celsius": 80, "barrier_by_ωB97M-V_kJ_per_mol": 165.1, "log10_of_the_rate_per_second_with_1_mol_per_L_of_etchant": {"ωB97M-V": -11.6, "PBE0-D3(BJ)": -10.9, "r²SCAN-D4": -9.0, "LC-ωPBE-D3(BJ)": -13.7, "ωB97M-V in C-PCM": -10.9}}], "another_path": {"mechanism": "associative: the centre takes a new group, and the bond breaks afterwards", "points": ["the reactants' complex", "held point 1", "intermediate 1", {"point": "saddle 3", "what": "Between the two ends of its descents, Ge2–Si5 breaks, H11 moves from O10 to Si5 and H18 moves from F7 to O10.", "unstable_mode_per_cm": "1205i", "that_mode_mostly_changes": ["O10–H11", "Si5–H11"], "free_energy_at_25_C_kJ_per_mol": {"ωB97M-V": 153.5, "PBE0-D3(BJ)": 146.9, "r²SCAN-D4": 134.9, "LC-ωPBE-D3(BJ)": 163.3, "ωB97M-V in C-PCM": 144.0}, "energy_without_thermal_terms_by_ωB97M-V_kJ_per_mol": 103.0, "centre": "Ge2", "centre's_charge": 1.42, "centre's_neighbours": [{"atoms": "Ge2–Si5", "group": "SiH₃, which leaves", "length_ang": 3.975, "bond_order": 0, "charge": -0.04}, {"atoms": "Ge2–O1", "group": "OH", "length_ang": 1.77, "bond_order": 0.81, "charge": -0.87, "hydrogen_bonds_accepted": 1, "angle_from_the_leaving_atom": 89}, {"atoms": "Ge2–F3", "group": "F", "length_ang": 1.78, "bond_order": 0.62, "charge": -0.58, "hydrogen_bonds_accepted": 0, "angle_from_the_leaving_atom": 70}, {"atoms": "Ge2–Si4", "group": "SiH₃", "length_ang": 2.401, "bond_order": 0.9, "charge": 0.44, "angle_from_the_leaving_atom": 71}, {"atoms": "Ge2–F6", "group": "F", "length_ang": 1.781, "bond_order": 0.62, "charge": -0.59, "hydrogen_bonds_accepted": 0, "angle_from_the_leaving_atom": 167}], "other_changing_bonds": [{"atoms": "Si5–H11", "length_ang": 1.874, "bond_order": 0.53}, {"atoms": "F7–H18", "length_ang": 1.058, "bond_order": 0.49}, {"atoms": "O10–H11", "length_ang": 1.217, "bond_order": 0.42}, {"atoms": "O10–H18", "length_ang": 1.322, "bond_order": 0.34}], "other_imaginary_modes_counted_as_real_per_cm": ["16i"]}, "the products' complex"], "barrier_at_25_C_kJ_per_mol": {"ωB97M-V": 153.5, "PBE0-D3(BJ)": 146.9, "r²SCAN-D4": 134.9, "LC-ωPBE-D3(BJ)": 163.3, "ωB97M-V in C-PCM": 144.0}}, "net_reaction": {"about": "That bond's reaction with the neutral reagent, between separate molecules in the continuum with no explicit water, each at 1 mol/L but for water, which is pure. Against eight measured equilibria, ωB97M-V's net reactions are 28 kJ/mol (109%) too favourable for the four in which HF replaces a borate's OH, and 6 (47%) off on average for the rest. Against the NBS tables (Wagman et al., J. Phys. Chem. Ref. Data 11, Suppl. 2, 1982), ωB97M-V in SMD hydrates a lone HF 14 kJ/mol (43%) too weakly, and a water 4 kJ/mol (16%) too strongly, which by itself makes the side with HF too high.", "smiles": "F + [OH][Ge]([F])([SiH3])[SiH3] >> [OH][Ge]([F])([F])[SiH3] + [SiH4]", "free_energy_at_25_C_kJ_per_mol": {"ωB97M-V": -68.2, "PBE0-D3(BJ)": -51.1, "r²SCAN-D4": -66.9, "LC-ωPBE-D3(BJ)": -58.8, "CCSD(T)": -59.9, "ωB97M-V in C-PCM": -67.2}, "energy_without_thermal_terms_by_ωB97M-V_kJ_per_mol": -57.0}, "other_saddles_or_held_points": {"about": "These are the structures' own B3LYP-D4 energies, with no thermal terms, above the reactants' complex. None is on the paths above.", "list": [{"between": ["the reactants' complex", "intermediate 2"], "is_a_saddle": true, "energy_kJ_per_mol": 147.7, "changing_bonds_ang": ["Ge–Si 3.63", "F–H 1.03", "O–H 1.38"]}]}, "starts_in_the_search": 7567, "series": ["Ge(SiH₃)–SiH₃, with OH or F on the centre, in which what changes is the number of F groups on the centre", "Ge(SiH₃)(OH)F–SiH₃ with each etchant"], "structures_ang": {"the separate cluster": ["O -0.848 0.313 -1.930", "Ge -0.339 -0.242 -0.282", "F -1.429 -1.676 -0.009", "Si -0.994 1.308 1.446", "Si 1.840 -1.202 -0.611", "H -1.659 0.847 -1.923", "H -0.718 0.681 2.760", "H -2.442 1.588 1.293", "H -0.202 2.551 1.288", "H 2.783 -0.117 -0.976", "H 2.266 -1.853 0.650", "H 1.742 -2.198 -1.706"], "the reactants' complex": ["O -0.995 -1.202 -0.479", "Ge -1.027 0.450 -1.220", "F -2.092 0.118 -2.685", "Si -2.408 1.821 0.177", "Si 1.078 1.039 -2.211", "F 1.024 -2.631 -1.348", "F 2.709 -2.307 0.162", "O 1.655 -0.764 2.119", "O -1.012 -1.582 2.206", "O 0.554 1.430 0.915", "H -0.249 -1.761 -0.824", "H -2.451 1.240 1.540", "H -1.862 3.198 0.211", "H -3.783 1.857 -0.386", "H 1.067 0.674 -3.651", "H 2.178 0.327 -1.522", "H 1.259 2.506 -2.079", "H 1.894 -2.470 -0.585", "H 2.060 -1.335 1.427", "H 0.752 -1.132 2.255", "H -1.527 -0.863 2.602", "H -1.076 -1.428 1.229", "H 1.207 2.138 0.816", "H 1.045 0.675 1.330"], "held point 1": ["O -1.548 0.013 -0.757", "Ge -0.242 -1.199 -1.053", "F -1.148 -2.481 -1.984", "Si 1.274 -0.277 -2.676", "Si 0.425 -2.363 0.946", "F 2.479 0.163 0.389", "F -0.570 1.179 2.938", "O -0.740 2.618 -0.804", "O 1.035 1.895 1.170", "O -2.446 -0.035 1.753", "H -1.926 -0.054 0.168", "H 2.532 -1.060 -2.651", "H 1.536 1.148 -2.372", "H 0.641 -0.396 -4.015", "H 1.702 -3.062 0.661", "H -0.629 -3.363 1.253", "H 0.581 -1.430 2.082", "H 0.391 1.588 1.906", "H -0.315 2.797 -1.657", "H -1.080 1.690 -0.877", "H 1.832 0.913 0.733", "H 0.458 2.212 0.433", "H -1.701 0.421 2.267", "H -2.541 -0.915 2.147"], "intermediate 1": ["O -0.258 1.510 -0.568", "Ge 0.635 -0.041 -1.027", "F -1.033 -0.600 -1.887", "Si 1.893 0.149 -3.056", "Si 0.632 -1.865 0.530", "F 2.199 0.716 -0.017", "F -1.006 0.858 3.236", "O 1.653 1.530 2.525", "O -3.054 -1.119 -0.219", "O -2.200 1.050 1.182", "H -1.491 1.282 0.513", "H 1.124 -0.329 -4.234", "H 3.138 -0.652 -2.935", "H 2.257 1.576 -3.257", "H 1.991 -2.465 0.543", "H -0.350 -2.912 0.151", "H 0.315 -1.370 1.891", "H -2.334 -1.003 -0.885", "H 1.830 1.217 1.610", "H 0.374 2.107 -0.136", "H -2.922 -2.006 0.148", "H 0.737 1.256 2.722", "H -1.552 0.906 2.342", "H -2.579 0.204 0.829"], "saddle 1": ["O -1.296 -0.688 -0.510", "Ge -0.648 0.322 -1.838", "F -0.826 -0.750 -3.268", "Si 1.311 1.664 -2.118", "Si 1.892 -1.816 -0.723", "F -0.336 2.216 0.369", "F -2.117 1.308 -2.111", "O -2.896 0.085 1.568", "O 0.910 0.609 1.664", "O -0.923 -0.300 3.404", "H -0.513 -1.196 -0.186", "H 1.982 1.102 -3.312", "H 2.160 1.556 -0.920", "H 0.858 3.050 -2.377", "H 1.774 -3.330 -0.761", "H 2.541 -1.611 -2.082", "H 3.146 -1.703 0.130", "H 0.188 1.544 0.945", "H -2.378 -0.181 0.771", "H -3.662 -0.509 1.584", "H 1.110 -0.114 1.025", "H 0.282 0.211 2.332", "H -0.846 -1.245 3.607", "H -1.713 -0.225 2.810"], "intermediate 2": ["O -1.161 -0.594 -0.694", "Ge -0.712 0.586 -1.946", "F -1.374 -0.182 -3.428", "Si 1.519 1.346 -2.365", "Si 1.630 -2.272 -0.154", "F 0.188 2.088 0.176", "F -1.978 1.822 -1.793", "O -2.914 0.074 1.314", "O 0.951 0.463 1.743", "O -1.145 0.115 3.383", "H -0.340 -1.051 -0.325", "H 2.373 0.851 -1.269", "H 1.459 2.820 -2.443", "H 1.910 0.756 -3.666", "H 1.365 -3.758 0.029", "H 1.978 -2.287 -1.637", "H 3.048 -2.228 0.395", "H 0.523 1.380 0.882", "H -2.305 -0.137 0.567", "H -3.242 0.966 1.125", "H 1.040 -0.377 1.210", "H -1.852 0.081 2.687", "H 0.212 0.289 2.393", "H -1.174 -0.751 3.819"], "saddle 2": ["O 1.510 1.098 0.340", "Ge 1.500 -0.542 1.002", "F -0.074 -0.706 1.844", "Si 2.095 -2.486 -0.278", "Si -1.336 -1.732 -1.831", "F 2.550 -0.318 2.416", "F -2.209 2.304 -0.523", "O 0.578 3.010 2.230", "O -0.377 1.195 -1.548", "O -1.851 1.544 2.092", "H 0.869 1.191 -0.422", "H 2.308 -2.014 -1.660", "H 0.976 -3.439 -0.149", "H 3.339 -2.992 0.342", "H -0.568 -2.775 -2.614", "H -2.655 -1.755 -2.577", "H -1.709 -2.535 -0.605", "H -1.391 1.826 -1.016", "H -0.314 2.606 2.294", "H 1.022 2.428 1.580", "H -0.190 1.518 -2.445", "H -0.670 0.067 -1.654", "H -2.048 1.797 1.165", "H -1.354 0.710 2.016"], "the products' complex": ["O -0.469 1.241 -1.073", "Ge -1.741 0.150 -0.454", "F -3.113 1.115 0.198", "Si -1.662 -2.219 -0.161", "Si 1.672 -1.018 -2.493", "F -2.579 0.152 -2.122", "F -1.007 0.272 1.404", "O 1.547 -0.481 1.862", "O 1.642 2.054 0.603", "O -0.479 2.747 2.331", "H 0.244 1.463 -0.429", "H -0.271 -2.588 0.191", "H -2.576 -2.564 0.954", "H -2.080 -2.914 -1.400", "H 1.865 0.297 -3.148", "H 2.570 -2.014 -3.132", "H 0.268 -1.466 -2.660", "H -0.763 1.837 2.084", "H 1.764 -1.182 1.227", "H 0.587 -0.314 1.727", "H 1.036 2.476 1.251", "H 1.831 1.183 1.015", "H -0.288 2.702 3.279", "H 2.001 -0.926 -1.052"], "saddle 3": ["O -1.268 1.412 -0.589", "Ge -1.309 0.054 -1.723", "F -2.836 -0.802 -1.398", "Si 0.615 -1.329 -2.111", "Si -0.856 -2.432 1.345", "F -1.787 0.899 -3.216", "F -0.954 1.410 3.849", "O 1.215 2.704 -1.046", "O 2.322 1.066 0.885", "O -0.314 0.589 1.709", "H -0.526 -0.602 1.575", "H 0.133 -2.628 -2.621", "H 1.394 -0.590 -3.131", "H 1.338 -1.432 -0.830", "H -1.010 -2.959 -0.066", "H 0.223 -3.360 1.861", "H -2.084 -3.030 1.997", "H -0.658 1.046 2.901", "H 1.481 2.500 -1.956", "H 0.301 2.352 -0.967", "H 2.850 1.611 1.488", "H 2.029 1.682 0.171", "H -0.947 1.125 0.329", "H 0.650 0.714 1.541"]}, "run_times": ["search by a learned potential (OrbMol-v2) plus a model of solvation (24 atoms): 693 s on 32 vCPUs (AMD EPYC).", "convergence of saddles, with the descents to their ends, by B3LYP-D4 in C-PCM water, in PySCF, 5 runs (24 atoms): 539 to 1,002 s each on 8 vCPUs (AMD EPYC, Intel Xeon).", "relaxation of the lowest candidates by B3LYP-D4 in C-PCM water, in PySCF, 4 runs (24 atoms): 369 to 580 s each on 8 vCPUs (AMD EPYC, Intel Xeon).", "vibrations by B3LYP-D4 in C-PCM water, in PySCF, 8 runs (24 atoms): 500 to 1,006 s each on 16 vCPUs (AMD EPYC, Intel Xeon).", "def2-TZVPD single points in PySCF, in four functionals in SMD water, and in ωB97M-V also in C-PCM and a vacuum, 15 runs (2 to 24 atoms): 11 to 1,009 s each on 4 vCPUs (AMD EPYC, Intel Xeon).", "search by a learned potential (OrbMol-v2) plus a model of solvation, 2 runs (12 atoms): 20 to 333 s each on 16 vCPUs (AMD EPYC).", "relaxation of the lowest candidates by B3LYP-D4 in C-PCM water, in PySCF, 5 runs (2 to 12 atoms): 12 to 105 s each on 4 vCPUs (AMD EPYC).", "vibrations by B3LYP-D4 in C-PCM water, in PySCF, 5 runs (2 to 12 atoms): 7 to 341 s each on 4 vCPUs (AMD EPYC, Intel Xeon).", "search by a learned potential (OrbMol-v2) plus a model of solvation, 3 runs (2 to 9 atoms): 11 to 177 s each on 4 vCPUs (AMD EPYC)."]}